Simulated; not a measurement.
{"formula": "Sc5TaRu6", "space_group": "Cmmm", "property": "Bader charges", "method": {"name": "r²SCAN, with Bader's analysis of the density", "program": "our DFT code", "known_error": "In our tests on over 100 crystals, our DFT code's and VASP's mean charges of an element differed by 0.01 e in the median, and by about 0.3 e at most, in perchlorates, where our DFT code's match a calculation with all the electrons."}, "notes": ["Sites are numbered by element in the order of the structure's list, and are given only where an element's atoms differ by 0.05 e or more.", "A Bader charge is not an oxidation state: in a salt it's usually smaller, and in an alloy it also counts how the atoms share the space.", "Our own script averages the atoms' charges, and gives any maximum of the density on a bond between two like atoms of a non-metal or metalloid to those atoms.", "Electrons between the atoms, as in an electride, count as an atom's unless the density has a maximum there.", "The values leave out spin–orbit coupling."], "structure": {"cell": {"a": 4.503, "b": 13.498, "c": 6.371}, "sites": [["Sc", "2a", 0, 0, 0], ["Sc", "4i", 0, 0.3335, 0], ["Sc", "4j", 0, 0.3323, 0.5], ["Ta", "2d", 0, 0, 0.5], ["Ru", "4l", 0, 0.5, 0.2598], ["Ru", "8n", 0, 0.1623, 0.2548]], "relaxed_in": "r²SCAN", "starting_structure": "a calculated one from the Alexandria database"}, "values": {"mean_charges_e": {"Sc": 1.49, "Ta": 1.16, "Ru": -1.44}, "charges_of_unlike_sites_e": {"Ru1": -1.36, "Ru2": -1.48}, "mean_basin_volumes_Å3": {"Sc": 9.9, "Ta": 14.0, "Ru": 21.7}}, "ground_state": {"method": "r²SCAN", "program": "our DFT code", "energy_above_hull_meV_per_atom": 0, "magnetic_order": "none"}, "run_times": {"this_property": ["Our DFT code, r²SCAN single point with Bader charges (12 atoms, 480 k-points): 18 s on 16 vCPUs (AMD EPYC)."]}}